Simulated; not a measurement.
{"formula": "Ag2GaBS4", "space_group": "I-4", "property": "point defect", "of": {"defect": "Ag vacancy", "site": ["Ag", "2c", 0, 0.5, 0.25]}, "method": {"name": "DD-RSH-CAM supercell at one k-point, with the atoms held where r²SCAN left them after a search in PBEsol, and corrected for its size", "program": "VASP 6.6.1, with our DFT code for the band gap and the permittivities, and pydefect 0.10.1 for the correction", "known_error": "This sort of defect wasn't checked systematically, but donors' levels deeper than 0.1 eV were 0.4 eV from measured ones on average, and anion vacancies' 0.2 eV."}, "notes": ["A shallow level's depth isn't the hybrid's own, since the model takes its mass and permittivity from the study in r²SCAN.", "The remaining notes are on the crystal's structure and ground state.", "r²SCAN puts Cu's and Ag's filled d levels too high, so such a compound's gap is typically 0.6 to 1.1 eV too narrow, and can close."], "caution": "Some of these results are doubtful; see the notes after them.", "values": {"host_band_gap_eV": 3.23, "stable_charges": [0, -1], "transition_levels": [{"charges": "0/-1", "above_valence_band_eV": 0.14, "below_conduction_band_eV": 3.09, "kind": "shallow acceptor"}]}, "structure": {"cell": {"a": 5.611, "c": 9.543}, "sites": [["Ag", "2a", 0, 0, 0], ["Ag", "2c", 0, 0.5, 0.25], ["Ga", "2b", 0, 0, 0.5], ["B", "2d", 0, 0.5, 0.75], ["S", "8g", 0.1853, 0.2802, 0.637]], "relaxed_in": "r²SCAN", "starting_structure": "a calculated one from the Alexandria database"}, "ground_state": {"method": "r²SCAN", "program": "our DFT code", "energy_above_hull_meV_per_atom": 20, "magnetic_order": "none"}, "notes_on_the_results": {"notes": ["Charges from +1 to −1 were calculated, in a supercell of 48 atoms whose images lie 10.1 Å apart. There, at one mean-value k-point, away from Γ, VASP relaxed seven defect structures with PBEsol, and then, with r²SCAN, the best at each charge that the defect held. A relaxation stops, often at its first step in the second functional, once it is predicted to gain under 4 meV more in the first or 8 meV in the second, and that gain is counted. One that runs out of steps may have up to 50 meV left. The size correction (after Kumagai and Oba) uses a static permittivity of 9.0 to 9.5 by axis. Of two sites it is on the one that is lowest at a charge of −1, by 0.17 eV in PBEsol. Its other charges were started only there, and on another site its levels may differ.", "VASP then ran DD-RSH-CAM on two of the defect's structures and on the perfect cell, with the atoms held. Those are the states that were stable in r²SCAN or might become so, and the hybrid hasn't tested any other charge. The valence-band top is the perfect cell's highest level, moved by r²SCAN's step from its k-point to the true top, and the gap of 3.2 eV is DD-RSH-CAM's by our DFT code. DD-RSH-CAM's share of exact exchange falls from 100% at short range to 15% at long range, which is the inverse of the crystal's electronic permittivity, and is half way between at 0.4 Å.", "As the Fermi level rises through the gap, the defect's charge goes from 0 to −1. (0/−1) is shallow: no deeper state of its hole was found, and a hydrogen-like model with a calculated band mass of 0.9 free-electron masses binds it by roughly 0.14 eV. No positive state was found to be stable in the gap.", "Counting from the valence-band top, the study from r²SCAN's energies, in HSE06's gap of 2.8 eV, has (0/−1) shallow, about 0.14 eV from the valence-band top by a hydrogen-like model.", "At a charge of −1, its 4 nearest S (at first 2.60 Å away) move about 0.1 Å inwards.", "In DD-RSH-CAM some of the charge is in a band at a charge of 0, so that state is left out.", "These further numbers aren't settled. A state at a charge of 0 isn't counted, since some of the charge is in a band. If it is counted, then by DD-RSH-CAM's own states, at 0 and −1, (0/−1) lies 0.39 eV above the valence-band top. The energy of so spread a hole depends on the cell. At its one k-point, the perfect crystal's highest filled level lies 0.04 eV below the valence-band top, and the hole gains up to 0.28 eV by exchange with itself."]}, "run_times": {"this_property": ["Our DFT code, r²SCAN DFPT permittivity and Born charges with their ground state (8 atoms, 5×5×5 k-mesh, further k-points of its own for the field's response): 11 s on 16 vCPUs (AMD EPYC).", "Our DFT code, RPA@r²SCAN dielectric matrix at one q-point with its ground state (8 atoms, 4 k-points, 627 empty bands, 150 eV screening cutoff): 6 s on 16 vCPUs (AMD EPYC).", "Our DFT code, DD-RSH-CAM single point (8 atoms, 4×4×4 k-mesh): 24 s on 16 vCPUs (AMD EPYC).", "Our DFT code, DD-RSH-CAM's screened stand-in single point with band energies (8 atoms, 4×4×4 k-mesh, bands at 1 k-point): 30 s on 16 vCPUs (AMD EPYC).", "Our DFT code, r²SCAN single point (8 atoms, 4×4×4 k-mesh): 8 s on 4 vCPUs (AMD EPYC).", "Our DFT code, HSE06 single point with band energies (8 atoms, 4×4×4 k-mesh, bands at 1 k-point): 25 s on 16 vCPUs (AMD EPYC).", "Our DFT code, r²SCAN single point with band energies (8 atoms, 5×5×5 k-mesh, bands at 4 k-points): 7 s on 4 vCPUs (AMD EPYC).", "Our DFT code, r²SCAN DFPT Γ-point phonons, permittivity and Born charges with their ground state (8 atoms, 5×5×5 k-mesh, further k-points of its own for the field's response): 21 s on 16 vCPUs (AMD EPYC).", "pydefect, finite-size charge corrections, 7 runs: 2 to 3 s each on 4 vCPUs, summing to 15 s.", "Its runs, timed or not, include those on the perfect crystal, and the semilocal search for the defect's structures."]}}